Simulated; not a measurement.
{"formula": "NiPtCu2", "space_group": "C2/m", "property": "orbital make-up of the electronic states", "method": {"name": "r²SCAN, with Löwdin's projections of the states", "program": "our DFT code", "known_error": "In our tests on 61 crystals, our DFT code and VASP agreed within 0.05 eV on a centre and 1 point on a share nine times in ten, but another choice of orbitals often changes a share by 10 to 60% of itself, and typically moves a centre by 0.1 eV, or by 0.3 for an early metal's d and 0.7 for a metal's p."}, "notes": ["Our DFT code projects the states on free atoms' orbitals, made orthogonal by Löwdin's method, and our own script averages over energy, so counts and shares are approximate.", "A shell's centre is the mean energy of the middle 80% of its filled states, over all its element's atoms, and its marks are the means around their 10% and 90% points. Its count includes its share of the bonds, so a formally empty shell has one too.", "Energies are from the Fermi level, and states are counted down to −12 eV. A shell may have gaps between its marks, so its centre is a mean and needn't be a level. Weight in a distant band can pull a mark far out, and the centre too.", "Densities of states are of both spins, and are converged to about 5%, except beside narrow peaks and in dips. Those at the Fermi level are averaged over about 0.1 eV, so beside a steep edge they take in its tail.", "The rest of the states lies in shells that aren't named, such as most elements' outer s, or in no orbital, as between the atoms. Most metals' empty p shells aren't projected on, so their neighbours' counts and shares take in part of that weight.", "These states are calculated without spin–orbit coupling, which would split Pt 5d."], "caution": "The crystal's structure or ground state is in some doubt; see the notes after the results.", "values": {"filled_shells": {"Ni 3d": {"electrons_per_atom": 8.9, "centre_eV": -1.53, "lower_mark_eV": -3.8, "upper_mark_eV": -0.4}, "Pt 5d": {"electrons_per_atom": 9.1, "centre_eV": -3.67, "lower_mark_eV": -5.8, "upper_mark_eV": -0.8}, "Cu 3d": {"electrons_per_atom": 9.8, "centre_eV": -2.63, "lower_mark_eV": -4.3, "upper_mark_eV": -1.2}}, "states_at_the_fermi_level_per_eV_per_atom": 0.46, "mean_states_per_eV_per_atom_in_ranges_from_the_fermi_level": {"−1.5 to 0 eV": 1.74, "−0.3 to 0 eV": 0.65, "0 to 0.3 eV": 0.5, "0 to 1.5 eV": 0.37}, "shares_at_the_fermi_level_percent": {"Ni 3d": 46, "Pt 5d": 25, "Cu 3d": 12, "the rest": 18}, "states_at_the_fermi_level_per_eV_per_atom_of_its_element": {"Ni 3d": 0.85, "Pt 5d": 0.46, "Cu 3d": 0.11}}, "structure": {"cell": {"a": 8.574, "b": 2.646, "c": 4.416, "beta": 101.49}, "sites": [["Ni", "2a", 0, 0, 0], ["Pt", "2d", 0, 0.5, 0.5], ["Cu", "4i", 0.2539, 0, 0.7611]], "relaxed_in": "r²SCAN", "starting_structure": "a calculated one from the Alexandria database"}, "ground_state": {"method": "r²SCAN", "program": "our DFT code", "energy_above_hull_meV_per_atom": 43, "magnetic_order": "antiferromagnetic", "kind_of_order_is_decided_in_this_method": false}, "notes_on_the_results": {"notes": ["Within 1.5 eV of the Fermi level the density of states, per eV and atom and averaged over about 0.1 eV, is highest (2.32) at −1.40 eV. Within 1.5 eV of the Fermi level it is lowest (0.27) at +1.45 eV.", "The remaining notes are on the crystal's structure and ground state.", "The magnetic order is undecided, since the lowest states are too close to rank with confidence. Only some starts reach its moments, and DFT often gives such a metal moments that the real one lacks, so this one's may not be real."]}, "run_times": {"this_property": ["Our DFT code, r²SCAN single point with density of states (8 atoms, 504 k-points, 3,120-point k-mesh for the density of states, spin-polarised): 87 s on 16 vCPUs (AMD EPYC)."]}}